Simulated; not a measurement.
{"formula": "Sr2NiScPO3", "space_group": "P4/nmm", "property": "plasma frequency and Fermi velocity", "method": {"name": "r²SCAN", "program": "The DFT code and BoltzTraP2 26.3.1", "known_error": "In our tests on 28 metals, its plasma frequencies missed the measured ones by 13% in the median and were mostly too high, most of all in the magnets Fe and FeSn, at 1.7 and 2.6 times the measured."}, "notes": ["BoltzTraP2 interpolated the bands from 9801 irreducible k-points. The sums over the Fermi surface are at 300 K, without spin–orbit coupling. The plasma frequency is Drude's, unscreened. All electrons are taken to have one mean free path λ, which isn't calculated. Correlations that make electrons heavier are left out."], "caution": "Some of these results are doubtful; see the notes after them.", "structure": {"origin_choice": 2, "cell": {"a": 4.032, "c": 15.245}, "sites": [["Sr", "2c", 0.25, 0.25, 0.1766], ["Sr", "2c", 0.25, 0.25, 0.4111], ["Ni", "2a", 0.75, 0.25, 0], ["Sc", "2c", 0.25, 0.25, 0.699], ["P", "2c", 0.25, 0.25, 0.9333], ["O", "2c", 0.25, 0.25, 0.5691], ["O", "4f", 0.75, 0.25, 0.2789]], "relaxed_in": "r²SCAN", "starting_structure": "a calculated one from the Open Quantum Materials Database"}, "values": {"plasma_frequency_eV": 2.93, "rms_fermi_velocity_1e5_m_per_s": 5.4, "resistivity_times_mean_free_path_1e-16_ohm_m2": 31.3, "lowest_plasma_frequency_eV": 0.04, "highest_plasma_frequency_eV": 3.59, "resistivity_times_mean_free_path_along_best_axis_1e-16_ohm_m2": 20.9, "resistivity_times_mean_free_path_along_worst_axis_1e-16_ohm_m2": null}, "ground_state": {"method": "r²SCAN", "program": "dft", "energy_above_hull_meV_per_atom": 0, "magnetic_order": "none"}, "notes_on_the_results": {"notes": ["The plasma frequency is 3.59 eV in the ab plane and 0.04 along c, with a root mean square of 2.93.", "The resistivity times λ is 20.9 × 10⁻¹⁶ Ω m² in the ab plane and over 100000 along c, with a harmonic mean of 31.3. A product of over 999 isn't given as a value, since it is only rough, and the k-mesh's noise can make it far too low.", "A plasma frequency under 0.2 eV may be mostly the k-mesh's noise."]}, "run_times": {"this_property": ["r²SCAN single point with band energies, 23 runs (16 atoms, 196 k-points): from 8 s (bands at 44 k-points) to 1.8 min (bands at 1,225 k-points) on 16 vCPUs (AMD EPYC), summing to 13 min.", "BoltzTraP2, band interpolation and Boltzmann transport, 5 runs (16 atoms, 4 bands): from 3 s (44 irreducible k-points) to 14 s (1,377 irreducible k-points) on 4 vCPUs (AMD EPYC), summing to 26 s.", "BoltzTraP2, band interpolation and Boltzmann transport, 2 runs (16 atoms, 4 bands): 75 s (3,588 irreducible k-points) and 11 min (9,801 irreducible k-points) on 32 vCPUs (AMD EPYC).", "Together these used 9.9 vCPU-hours."]}}